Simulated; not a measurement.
{"formula": "Cs4PuO5", "space_group": "I4", "property": "magnetic ground state among collinear orders", "method": {"name": "r²SCAN+rVV10", "program": "dft", "known_error": "On compounds of Ce, Yb and the actinides in our tests, it told rightly whether a magnet has a net moment or is an antiferromagnet in 29 of 41, and gave moments to 30 of 43 that have no magnetic order."}, "notes": ["The moments are spins alone, and a site's is that within a sphere whose radius is about 0.4 of its atom's shortest bond.", "A label such as O1 counts that element's sites, in the structure's order.", "The values with spin–orbit coupling rest on a further run, with no atom moved and the spins started along c. All the others leave it out. A small change in an actinide's spin doesn't show that the coupling matters little.", "A partly filled 5f shell has several states in r²SCAN, and a calculation can end in one that is up to 0.1 eV per atom above the lowest, with another gap and another ranking of the magnetic orders.", "The moments on plutonium are the spins alone, without the orbital moment, which opposes the spin and is usually as large or larger. The real moments on plutonium, and their order, may be quite different, or they may vanish.", "r²SCAN puts the filled 5f levels of plutonium too high and the empty ones too low, so the real gap may be much wider than r²SCAN's, as it was by 1.5 to 2 eV in our tests of three dioxides."], "caution": "Some of these results are doubtful; see the notes after them.", "structure": {"cell": {"a": 8.84, "c": 5.983}, "sites": [["Cs", "8c", 0.0892, 0.3001, 0], ["Pu", "2a", 0, 0, 0.4775], ["O", "2a", 0, 0, 0.1329], ["O", "8c", 0.0762, 0.2115, 0.503]], "relaxed_in": "r²SCAN+rVV10", "starting_structure": "a calculated one from the Alexandria database"}, "values": {"magnetic_order": "antiferromagnetic", "kind_of_order_is_decided_in_this_method": true, "net_moment_μB_per_formula_unit": 0.0, "site_moments_μB": {"Pu": [1.87, -1.87], "O1": [0.03, -0.03], "O2": [0.09, -0.09]}, "with_spin_orbit": {"sizes_of_spin_moments_μB": {"Pu": 1.65}}, "without_it_on_the_same_k_points": {"sizes_of_spin_moments_μB": {"Pu": 1.87}}, "list_of_orders": [{"order": "the ground state's order (spins opposed in all of the Pu–Pu pairs at 5.98 Å and half at 6.93 Å)", "energy_meV_per_magnetic_atom": -3.4}, {"order": "parallel spins", "energy_meV_per_magnetic_atom": 0}, {"order": "spins opposed in none of the Pu–Pu pairs at 5.98 Å and half at 6.93 Å", "energy_meV_per_magnetic_atom": 0.0}, {"order": "spins opposed in none of the Pu–Pu pairs at 5.98 Å and all at 6.93 Å", "energy_meV_per_magnetic_atom": 0.0}]}, "ground_state": {"method": "r²SCAN+rVV10", "program": "dft", "energy_above_hull_meV_per_atom": 15}, "notes_on_the_results": {"notes": ["By their coarse meshes of k-points, the list's energies can be several meV off.", "Spins are opposed in all of the Pu–Pu pairs at 5.98 Å and in half at 6.93 Å. The spins form alternating (101) layers, 5.0 Å apart.", "This is the lowest state found from five collinear starts. The list's distances and energies, per Pu, are from rougher runs with fewer k-points, on the structure relaxed from parallel spins. With the full k-points, and relaxed only where that promised a gain, this state lies 3.3 meV per Pu below parallel spins. Relaxing this order promised next to no gain, so its structure is the one to which the parallel start relaxed. The list leaves out the state without moments, which lies at +775."]}}